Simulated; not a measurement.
{"formula": "Sr3Ga3NbSi2O14", "space_group": "P321", "property": "orbital make-up of the electronic states", "method": {"name": "r²SCAN, with Löwdin's projections of the states", "program": "our DFT code", "known_error": "In our tests on 61 crystals, our DFT code and VASP agreed within 0.05 eV on a centre and 1 point on a share nine times in ten, but another choice of orbitals often changes a share by 10 to 60% of itself, and typically moves a centre by 0.1 eV, or by 0.3 for an early metal's d and 0.7 for a metal's p."}, "notes": ["Our DFT code projects the states on free atoms' orbitals, made orthogonal by Löwdin's method, and our own script averages over energy, so counts and shares are approximate.", "A shell's centre is the mean energy of the middle 80% of its filled states, over all its element's atoms, and its marks are the means around their 10% and 90% points. Its count includes its share of the bonds, so a formally empty shell has one too.", "What a shell has below the lowest energy that is counted, as in the 2s bands of N, O and F, is left out, so its count can be short.", "Energies are from the valence-band top, and states are counted down to −12 eV, or −17 for Ga 4s. A shell may have gaps between its marks, so its centre is a mean and needn't be a level. Weight in a distant band can pull a mark far out, and the centre too.", "The shares of the highest filled and the lowest empty state are means over any states that are degenerate with them. Those within 0.3 eV can differ, since a flatter band nearby can outweigh that state.", "The rest of the states lies in shells that aren't named, such as most elements' outer s, or in no orbital, as between the atoms. Most metals' empty p shells aren't projected on, so their neighbours' counts and shares take in part of that weight.", "The empty d shell of Sr is projected on for the shares, and not for the counts.", "The d shell of Sr is wide enough to take in part of the neighbours' states, so its weight in the filled states can be too high.", "The remaining notes are on the crystal's structure and ground state.", "In a wide-gap oxide of Ti, V, Nb, Ta, Mo or W, the gap in r²SCAN is typically 0 to 15% below the measured edge of absorption, by our tests."], "caution": "The crystal's structure or ground state is in some doubt; see the notes after the results.", "values": {"filled_shells": {"Ga 4s": {"electrons_per_atom": 0.5, "centre_eV": -5.56, "lower_mark_eV": -6.8, "upper_mark_eV": -3.4}, "Ga 4p": {"electrons_per_atom": 0.8, "centre_eV": -3.3, "lower_mark_eV": -4.9, "upper_mark_eV": -1.6}, "Nb 4d": {"electrons_per_atom": 2.5, "centre_eV": -3.17, "lower_mark_eV": -4.7, "upper_mark_eV": -1.5}, "Si 3p": {"electrons_per_atom": 0.9, "centre_eV": -3.48, "lower_mark_eV": -5.1, "upper_mark_eV": -1.6}, "O 2p": {"electrons_per_atom": 5.1, "centre_eV": -1.87, "lower_mark_eV": -4.6, "upper_mark_eV": -0.3}}, "shares_within_0.3_eV_of_the_valence_band_top_percent": {"O 2p": 95, "Sr 4d": 1, "the rest": 2}, "shares_within_0.3_eV_of_the_conduction_band_bottom_percent": {"Nb 4d": 67, "O 2p": 14, "Ga 4s": 8, "Ga 4p": 4, "Sr 4d": 1, "the rest": 6}, "shares_of_the_highest_filled_state_percent": {"O 2p": 97, "the rest": 2}, "shares_of_the_lowest_empty_state_percent": {"Nb 4d": 57, "Ga 4s": 12, "O 2p": 9, "Ga 4p": 6, "Sr 4d": 2, "the rest": 13}}, "structure": {"cell": {"a": 8.3, "c": 5.081}, "sites": [["Sr", "3e", 0.4281, 0, 0], ["Ga", "3f", 0.746, 0, 0.5], ["Nb", "1a", 0, 0, 0], ["Si", "2d", "1/3", "2/3", 0.464], ["O", "2d", "1/3", "2/3", 0.7782], ["O", "6g", 0.0941, 0.2217, 0.7682], ["O", "6g", 0.1668, 0.6927, 0.3305]], "relaxed_in": "r²SCAN", "starting_structure": "a calculated one from the Materials Project"}, "ground_state": {"method": "r²SCAN", "program": "our DFT code", "energy_above_hull_meV_per_atom": 0, "magnetic_order": "none"}, "notes_on_the_results": {"notes": ["The remaining notes are on the crystal's structure and ground state.", "Learned potentials relaxed some other structures of this formula and put them higher, and DFT didn't calculate them, so one may still be lower."]}, "run_times": {"this_property": ["Our DFT code, r²SCAN single point with density of states, 2 runs (23 atoms, 80 k-points, 704-point k-mesh for the density of states): 43 to 44 s each on 16 vCPUs (AMD EPYC).", "Of these, the runs added for the analysis of the shells (methods run: r²SCAN) used 12 vCPU-minutes.", "Of these, the runs added for the analysis of the band edges (methods run: r²SCAN) used 11 vCPU-minutes.", "A calculation may also rest on runs that weren't added for it."]}}